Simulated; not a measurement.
{"formula": "BaAgCdCl6", "space_group": "C2", "property": "magnetic ground state among collinear orders", "method": {"name": "r²SCAN+rVV10", "program": "dft", "known_error": "On insulators without a U in our tests, it told rightly whether a magnet has a net moment or is an antiferromagnet in 124 of 135, missed measured ordered moments by 0.4 μB on average, and gave an order to 9 of 22 that really have none. Its competing phases and elements may have used any of our builds. Put on one zero, their energies agreed within 0.13 meV per atom in nine of ten, but about one magnetic run in fifty ended in another state."}, "notes": ["The moments are spins alone, and a site's is that within a sphere whose radius is about 0.4 of its atom's shortest bond.", "A label such as Cl1 counts that element's sites, in the structure's order.", "Without a U, the gap in r²SCAN+rVV10 of a compound with moments on an open d shell can be several times too narrow."], "caution": "Some of these results are doubtful; see the notes after them.", "values": {"magnetic_order": "antiferromagnetic", "kind_of_order_is_decided_in_this_method": false, "net_moment_μB_per_formula_unit": 0.0, "site_moments_μB": {"Ag": [0.4, -0.4], "Cl1": [0.12, -0.12], "Cl3": [0.12, -0.12]}, "list_of_orders": [{"order": "the ground state's order (spins opposed in none of the Ag–Ag pairs at 6.56 Å and all at 6.62 Å)", "energy_meV_per_magnetic_atom": -1.0}, {"order": "spins opposed in half of the Ag–Ag pairs at 6.56 Å and all at 6.62 Å", "energy_meV_per_magnetic_atom": -0.8}, {"order": "spins opposed in half of the Ag–Ag pairs at 6.56 Å and none at 6.62 Å", "energy_meV_per_magnetic_atom": -0.6}, {"order": "spins opposed in all of the Ag–Ag pairs at 6.56 Å and all at 6.62 Å", "energy_meV_per_magnetic_atom": -0.4}, {"order": "parallel spins", "energy_meV_per_magnetic_atom": 0}]}, "structure": {"cell": {"a": 7.073, "b": 11.049, "c": 6.62, "beta": 94.91}, "sites": [["Ag", "2a", 0, 0, 0], ["Ba", "2b", 0, 0.6789, 0.5], ["Cd", "2a", 0, 0.3493, 0], ["Cl", "4c", 0.1246, 0.1623, 0.2292], ["Cl", "4c", 0.1846, 0.4819, 0.26], ["Cl", "4c", 0.1869, 0.8468, 0.2015]], "relaxed_in": "r²SCAN+rVV10", "starting_structure": "a calculated one from the Alexandria database"}, "ground_state": {"method": "r²SCAN+rVV10", "program": "dft", "energy_above_hull_meV_per_atom": 66}, "notes_on_the_results": {"notes": ["By their coarse meshes of k-points, the list's energies can be several meV off.", "The magnetic order is undecided, since the lowest states are too close to rank with confidence. One of them has a net moment of 1.0 μB per formula unit, and the values are for another. Spins are parallel out to 6.56 Å, and opposed in all of the Ag–Ag pairs at 6.62 Å and in none at 7.07 Å. The spins form alternating (001) layers, 6.6 Å apart. With its spins parallel, the net moment is 1.00 μB per formula unit, which counts the spin outside the spheres too.", "This is the lowest state found from seven collinear starts. The list's distances and energies, per Ag, are from rougher runs with fewer k-points, on the structure relaxed from parallel spins. With the full k-points, and relaxed only where that promised a gain, this state lies 1.0 meV per Ag below parallel spins. Relaxing this order promised next to no gain, so its structure is the one to which the parallel start relaxed. The gap depends on the order: in r²SCAN+rVV10 and on the same k-points, another state, with a net moment of 1.0 μB per formula unit, has a gap that is 0.09 eV narrower. The list leaves out further states, from −0.4 up."]}}